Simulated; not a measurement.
{"formula": "Pb(XeF2)3(AsF6)2", "space_group": "C2/m", "property": "band gap under pressure", "method": {"name": "r²SCAN+rVV10, from cells of slightly less and more volume with the shape and atoms relaxed, at 0 K", "program": "dft", "known_error": "In our tests of r²SCAN on nine mostly stiff crystals without moments, the gap's dE/d ln V was on average 1.0 eV from the measured one and its dE/dP 7 meV per GPa, though a soft crystal's error per GPa can be many times that."}, "notes": ["Its molecules, chains or layers are only weakly bound to one another, so the modulus, and any slope per GPa, is rough.", "The slopes leave out spin–orbit coupling, which can change them.", "The remaining notes are on the crystal's structure and ground state.", "Without spin–orbit coupling, the gap in r²SCAN+rVV10 of a halide of Tl or Pb is typically about 10% too narrow.", "With spin–orbit coupling a gap in r²SCAN+rVV10 is usually too narrow, so it needn't be nearer the real one than the gap without."], "caution": "Some of these results are doubtful; see the notes after them.", "values": {"gap_slope_with_pressure_meV_per_GPa": -86.4, "gap_slope_with_log_volume_eV": 1.98, "least_direct_gap_slope_with_log_volume_eV": 1.98, "hydrostatic_bulk_modulus_GPa": 22.9}, "structure": {"cell": {"a": 12.213, "b": 12.174, "c": 10.644, "beta": 99.15}, "sites": [["Pb", "4i", 0.213, 0, 0.7176], ["As", "4e", 0.25, 0.25, 0], ["As", "4i", 0.2977, 0, 0.3944], ["Xe", "2a", 0, 0, 0], ["Xe", "2b", 0, 0.5, 0], ["Xe", "8j", 0.0562, 0.2398, 0.3353], ["F", "4i", 0.033, 0, 0.8196], ["F", "4i", 0.1787, 0, 0.4749], ["F", "4i", 0.2067, 0, 0.2527], ["F", "4i", 0.3781, 0, 0.5465], ["F", "4i", 0.4118, 0, 0.3192], ["F", "4i", 0.4145, 0, 0.8221], ["F", "8j", 0.0767, 0.1503, 0.6319], ["F", "8j", 0.1266, 0.2373, 0.0601], ["F", "8j", 0.1775, 0.3061, 0.8629], ["F", "8j", 0.1914, 0.325, 0.309], ["F", "8j", 0.2025, 0.3579, 0.5995], ["F", "8j", 0.2306, 0.1172, 0.9326]], "relaxed_in": "r²SCAN+rVV10", "starting_structure": "a measured one from the Crystallography Open Database"}, "ground_state": {"method": "r²SCAN+rVV10", "program": "dft", "energy_above_hull_meV_per_atom": 0, "band_gap_eV": 3.34, "band_gap_with_spin_orbit_eV": 3.22, "magnetic_order": "none"}, "notes_on_the_results": {"notes": ["With 2% less and more volume (steps of 0.02 in ln V), and the shape and atoms relaxed, the pressure changes by +0.50 and −0.42 GPa, which is a bulk modulus of 22.9 GPa. Each 1% of volume changes a by 0.21%, b by 0.22% and c by 0.52%, and the angles too.", "The r²SCAN+rVV10 gap changes by −41 meV when squeezed and by +39 meV when stretched, so dE/d ln V is 1.98 eV and dE/dP is −86.4 meV per GPa.", "The gap stays direct, so the least direct gap has nearly the same slope.", "Its elastic constants didn't settle whether the structure is mechanically stable, and these results are for it with its symmetry kept.", "The remaining notes are on the crystal's structure and ground state.", "The ground state's band edges weren't searched for again with spin–orbit coupling, so its gap with that may be too wide."]}, "run_times": {"this_property": ["r²SCAN+rVV10 relaxation in a fixed cell, 9 runs (48 atoms, 54 k-points): from 20 s (2 steps) to 2.3 min (6 steps) on 16 vCPUs, summing to 8.4 min.", "r²SCAN+rVV10 single point with band energies, 3 runs (48 atoms, 18 k-points, bands at 37 k-points): 15 to 54 s each on 16 vCPUs, summing to 87 s.", "Together these used 2.6 vCPU-hours."]}}